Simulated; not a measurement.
{"formula": "BaSr2Al2Sn2", "space_group": "Immm", "property": "Bader charges", "method": {"name": "r²SCAN, with Bader's analysis of the density", "program": "our DFT code", "known_error": "In our tests on over 100 crystals, our DFT code's and VASP's mean charges of an element differed by 0.01 e in the median, and by about 0.3 e at most, in perchlorates, where our DFT code's match a calculation with all the electrons."}, "notes": ["A Bader charge is not an oxidation state: in a salt it's usually smaller, and in an alloy it also counts how the atoms share the space.", "Our own script averages the atoms' charges, and gives any maximum of the density on a bond between two like atoms of a non-metal or metalloid to those atoms.", "Electrons between the atoms, as in an electride, count as an atom's unless the density has a maximum there.", "The values leave out spin–orbit coupling."], "structure": {"cell": {"a": 4.537, "b": 5.131, "c": 19.993}, "sites": [["Ba", "2a", 0, 0, 0], ["Sr", "4j", 0.5, 0, 0.1829], ["Al", "4i", 0, 0, 0.4357], ["Sn", "4j", 0.5, 0, 0.3578]], "relaxed_in": "r²SCAN", "starting_structure": "a calculated one from the Open Quantum Materials Database"}, "values": {"mean_charges_e": {"Ba": 1.19, "Sr": 1.35, "Al": 0.09, "Sn": -2.04}, "mean_basin_volumes_Å3": {"Ba": 29.9, "Sr": 23.2, "Al": 24.9, "Sn": 53.2}}, "ground_state": {"method": "r²SCAN", "program": "our DFT code", "energy_above_hull_meV_per_atom": 0, "magnetic_order": "none"}, "run_times": {"this_property": ["Our DFT code, r²SCAN single point with Bader charges (7 atoms, 384 k-points): 23 s on 4 vCPUs (AMD EPYC)."]}}